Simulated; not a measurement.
{"formula": "ScTiIr", "space_group": "Pnma", "property": "electric field gradients and quadrupole couplings", "method": {"name": "r²SCAN", "program": "dft", "known_error": "These runs use's own PAW data, which differ from the ground state's."}, "notes": ["The gradients are for atoms at rest. Vzz is the tensor's principal value of largest size. A coupling is the size of eQVzz/h, for the isotope's tabulated quadrupole moment Q (Stone, IAEA, INDC(NDS)-0833, 2021).", "Spin–orbit coupling is left out, which can move the gradients at and beside Ir. In our tests it moved some heavy elements' by next to nothing, and Bi's in Bi₂Se₃ by over half."], "caution": "Some of these results are doubtful; see the notes after them.", "structure": {"cell": {"a": 6.509, "b": 4.304, "c": 7.775}, "sites": [["Sc", "4c", 0.0128, 0.25, 0.1822], ["Ti", "4c", 0.1458, 0.25, 0.573], ["Ir", "4c", 0.267, 0.25, 0.9051]], "relaxed_in": "r²SCAN", "starting_structure": "a guess, made by putting other elements into another crystal's structure, and relaxing or resizing it with learned potentials"}, "values": {"sites": {"Sc": {"Vzz_1e21_V_per_m2": -1.47, "asymmetry": 0.17, "isotope": "45Sc", "quadrupole_coupling_size_MHz": 7.84, "highest_NQR_line_MHz": 1.68}, "Ti": {"Vzz_1e21_V_per_m2": 1.77, "asymmetry": 0.58, "isotope": "49Ti", "quadrupole_coupling_size_MHz": 10.6, "highest_NQR_line_MHz": 2.19}, "Ir": {"Vzz_1e21_V_per_m2": 28.8, "asymmetry": 0.36, "Vzz_axis": "towards a neighbouring Ti", "isotope": "191Ir", "quadrupole_coupling_size_MHz": 569, "highest_NQR_line_MHz": 290}}}, "ground_state": {"method": "r²SCAN", "program": "dft", "energy_above_hull_meV_per_atom": 0, "magnetic_order": "none"}, "notes_on_the_results": {"notes": ["By Löwdin's projections in the DFT code, Ir's d orbitals hold 8.08 electrons, and dxy + dx²−y² − (dxz + dyz)/2 − dz² is −0.01, with z along the axis of Vzz. These counts move charge from anions to cations, so they compare only between sites with like neighbours, and to about 0.03 electron. A positive imbalance makes Vzz more positive, but uneven p orbitals, which aren't counted, often outweigh it.", "The gradient at Ir is less sure than the known error says.", "At Sc and Ti, a coarser mesh of k-points may change the gradient by up to a quarter, or by 0.04 × 10²¹ V/m² where it is small."]}, "run_times": {"this_property": ["r²SCAN single point with electric field gradients (12 atoms, 840 k-points): 85 s on 4 vCPUs (Intel Xeon).", "r²SCAN single point with electric field gradients on a coarser k-mesh as a check (12 atoms, 420 k-points): 40 s on 4 vCPUs (Intel Xeon).", "r²SCAN single point (12 atoms, 420 k-points): 14 s on 16 vCPUs (AMD EPYC).", "Together these used 12 vCPU-minutes."]}}